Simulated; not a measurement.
{"material": "monolayer WSSe (Se side down) on Td-WTe₂", "family": "contacts to monolayer semiconductors", "design": {"channel": "Se-down-WSSe", "contact": "Td-WTe2", "face": null}, "system": "monolayer WSSe (Se side down) on Td-WTe₂", "channel": "WSSe (Se side down)", "contact": "Td-WTe₂", "contact_structure": "Td, of 1T′ sheets", "contact_face": "(001)", "method": "One unstrained sheet on a slab of the contact, relaxed in r²SCAN+rVV10 by our DFT code, with 0.1 eV of Gaussian smearing, from a structure that the learned potential PET-MAD had chosen and relaxed. The free sheet's HSE06 band edges, with spin–orbit shifts from r²SCAN in VASP, are placed by the electrostatic potential at the sheet's innermost atoms. The values are the cells' weighted mean.", "check_against_measurements": {"summary": "Against published spectra of 18 monolayers on clean conductors (such as those of Bruix et al.), hole barriers were 0.20 eV off (root mean square, and 0.64 at worst), and the change from one channel to another 0.13 eV off, while three monolayer transistors' electron barriers (Xing et al. and Liu et al.) were 0.16 to 0.63 eV under the calculated ones. The change from one contact to another is much less sure: in those spectra it was 0.23 eV off, no better than predicting no change (0.20), and in devices, mostly of thicker flakes that were calculated as one sheet, it was 0.34 eV off against 0.42, a gain that rests on one laboratory's series, with only 5 of 14 large calculated changes measured at half their size or more. One more measured contact gave no result, as its relaxation didn't settle. A later comparison, with one spectrum each of MoSSe, WSSe, PtTe₂, phosphorene, arsenene and PbI₂ (such as that of Sakano et al.), was worse: their hole barriers were 0.38 eV off (0.73 for phosphorene), and a change of channel 0.41 eV, against 0.73 for predicting none. Beyond those, only the dichalcogenides of Mo and W, PtSe₂, InSe and GaSe were compared. The other properties, the metallic compounds and most of the other contacts weren't.", "properties": {"electron barrier": {"bar": "missed, with an error of 0.23 eV in a change of contact in spectra, against 0.20 for predicting no change, though it met the bar in devices and, over all the spectra, for a change of channel", "least_change_taken_as_resolved": "0.45 eV"}, "hole barrier": {"bar": "missed, with an error of 0.23 eV in a change of contact in spectra, against 0.20 for predicting no change, though it met the bar in devices and, over all the spectra, for a change of channel", "least_change_taken_as_resolved": "0.45 eV"}}, "failed": {"a barrier's change between two contacts, against spectra": "an error in a change of 0.23 eV, against a bar of 0.40 and 0.20 for predicting no change, though it beat that against devices"}}, "limits": "This is an ideal, clean and static contact to an undoped sheet, unlike a metal that is evaporated straight onto one. The free sheet's edges are moved rigidly, which leaves out the contact's screening of the gap and the mixing of their states. Barriers read from transistors can be far lower. Only pure Fe, Co and Ni have spin, and no charge density wave is looked for, though a contact's free top layer can relax into one. The sheet can shift one thin slab's work function by up to about 0.3 eV.", "notes": ["its edges are moved with the potential at its middle, so once carriers enter a band that lies on one side, the barriers can be off by about 0.3 eV"], "definitions": "The electron barrier is the sheet's conduction edge less the Fermi level, and the hole barrier the Fermi level less its valence edge. The spacing is between the two facing planes of atoms. The work of separation parts the two without letting either relax.", "free_sheet": {"structure": "Janus 2H", "lattice_A": [3.233, 3.233], "ionisation_energy_eV": 5.216, "electron_affinity_eV": 3.286}, "values": {"electron_barrier_eV": 1.227, "hole_barrier_eV": 0.703, "work_function_of_slab_underside_eV": 4.487, "vacuum_level_change_on_adding_sheet_eV": 0.749, "rigid_work_of_separation_J_per_m2": 0.272, "spacing_between_outer_planes_A": 3.539}, "cells": [{"contact_thickness": "2 layers", "contact_strains": [0.0301, -0.0397], "area_A2": 108.62, "weight": 0.76, "values": {"electron_barrier_eV": 1.18, "hole_barrier_eV": 0.75, "work_function_of_slab_underside_eV": 4.427, "vacuum_level_change_on_adding_sheet_eV": 0.762, "rigid_work_of_separation_J_per_m2": 0.274, "spacing_between_outer_planes_A": 3.536}, "largest_force_eV_per_A": 0.038, "structure_from_learned_potential": {"cell_A": [[-6.466, 0.0, 0.0], [0.0, -16.799, 0.0], [0.0, 0.0, 32.565]], "symbols": ["W", "S", "Se", "W", "S", "Se", "W", "S", "Se", "W", "S", "Se", "W", "S", "Se", "W", "S", "Se", "W", "S", "Se", "W", "S", "Se", "W", "S", "Se", "W", "S", "Se", "W", "S", "Se", "W", "S", "Se", "Te", "Te", "Te", "Te", "Te", "Te", "Te", "Te", "Te", "Te", "W", "W", "W", "W", "W", "W", "W", "W", "W", "W", "Te", "Te", "Te", "Te", "Te", "Te", "Te", "Te", "Te", "Te", "Te", "Te", "Te", "Te", "Te", "Te", "Te", "Te", "Te", "Te", "W", "W", "W", "W", "W", "W", "W", "W", "W", "W", "Te", "Te", "Te", "Te", "Te", "Te", "Te", "Te", "Te", "Te"], "positions_A": [[-5.14, -16.146, 24.028], [-5.14, -14.269, 25.544], [-5.137, -14.293, 22.32], [-1.912, -16.142, 24.025], [-1.909, -14.268, 25.543], [-1.903, -14.285, 22.315], [-3.524, -13.344, 24.006], [-3.525, -11.474, 25.53], [-3.528, -11.48, 22.304], [-5.143, -10.545, 23.999], [-5.141, -8.682, 25.534], [-5.137, -8.671, 22.31], [-0.292, -13.345, 24.008], [-0.293, -11.474, 25.532], [-0.292, -11.485, 22.306], [-1.909, -10.544, 23.997], [-1.908, -8.682, 25.533], [-1.903, -8.672, 22.306], [-3.524, -7.744, 24.007], [-3.525, -5.887, 25.551], [-3.525, -5.869, 22.322], [-5.141, -4.945, 24.027], [-5.14, -3.082, 25.564], [-5.134, -3.072, 22.344], [-0.292, -7.744, 24.008], [-0.293, -5.886, 25.55], [-0.294, -5.863, 22.328], [-1.911, -4.942, 24.025], [-1.909, -3.082, 25.565], [-1.906, -3.074, 22.335], [-3.522, -2.142, 24.035], [-3.525, -0.273, 25.562], [-3.525, -0.282, 22.33], [-0.294, -2.147, 24.038], [-0.294, -0.274, 25.561], [-0.295, -0.287, 22.341], [0.464, 0.011, 18.749], [0.435, -3.359, 18.753], [0.46, -6.723, 18.748], [0.45, -10.074, 18.748], [0.44, -13.43, 18.749], [-2.8, -15.111, 18.169], [-2.795, -1.677, 18.177], [-2.796, -5.032, 18.169], [-2.802, -8.396, 18.164], [-2.799, -11.756, 18.161], [-5.329, -15.109, 16.755], [-5.328, -1.679, 16.762], [-5.329, -5.032, 16.76], [-5.329, -8.398, 16.75], [-5.332, -11.755, 16.754], [-1.178, 0.003, 16.586], [-1.181, -3.355, 16.58], [-1.179, -6.718, 16.58], [-1.181, -10.075, 16.576], [-1.182, -13.437, 16.576], [-3.71, 0.003, 15.187], [-3.711, -3.354, 15.183], [-3.711, -6.713, 15.182], [-3.712, -10.077, 15.176], [-3.713, -13.435, 15.176], [-0.496, -15.12, 14.585], [-0.492, -1.676, 14.589], [-0.494, -5.037, 14.588], [-0.498, -8.396, 14.582], [-0.498, -11.757, 14.582], [-4.472, -15.119, 11.172], [-4.472, -1.68, 11.172], [-4.472, -5.04, 11.172], [-4.472, -8.4, 11.172], [-4.472, -11.759, 11.172], [-1.202, 0.0, 10.578], [-1.202, -3.36, 10.578], [-1.202, -6.72, 10.578], [-1.202, -10.08, 10.578], [-1.202, -13.439, 10.578], [-5.108, 0.0, 9.167], [-5.108, -3.36, 9.167], [-5.108, -6.72, 9.167], [-5.108, -10.08, 9.167], [-5.108, -13.439, 9.167], [-2.81, -15.119, 9.001], [-2.81, -1.68, 9.001], [-2.81, -5.04, 9.001], [-2.81, -8.4, 9.001], [-2.81, -11.759, 9.001], [-0.25, -15.119, 7.582], [-0.25, -1.68, 7.582], [-0.25, -5.04, 7.582], [-0.25, -8.4, 7.582], [-0.25, -11.759, 7.582], [-3.441, 0.0, 7.0], [-3.441, -3.36, 7.0], [-3.441, -6.72, 7.0], [-3.441, -10.08, 7.0], [-3.441, -13.439, 7.0]]}, "structure_after_dft": {"cell_A": [[-6.466, 0.0, 0.0], [0.0, -16.799, 0.0], [0.0, 0.0, 32.565]], "symbols": ["W", "S", "Se", "W", "S", "Se", "W", "S", "Se", "W", "S", "Se", "W", "S", "Se", "W", "S", "Se", "W", "S", "Se", "W", "S", "Se", "W", "S", "Se", "W", "S", "Se", "W", "S", "Se", "W", "S", "Se", "Te", "Te", "Te", "Te", "Te", "Te", "Te", "Te", "Te", "Te", "W", "W", "W", "W", "W", "W", "W", "W", "W", "W", "Te", "Te", "Te", "Te", "Te", "Te", "Te", "Te", "Te", "Te", "Te", "Te", "Te", "Te", "Te", "Te", "Te", "Te", "Te", "Te", "W", "W", "W", "W", "W", "W", "W", "W", "W", "W", "Te", "Te", "Te", "Te", "Te", "Te", "Te", "Te", "Te", "Te"], "positions_A": [[-5.138, -16.145, 23.912], [-5.136, -14.262, 25.419], [-5.133, -14.297, 22.197], [-1.911, -16.138, 23.91], [-1.905, -14.259, 25.42], [-1.903, -14.288, 22.185], [-3.519, -13.34, 23.879], [-3.524, -11.467, 25.397], [-3.526, -11.481, 22.163], [-5.139, -10.542, 23.863], [-5.137, -8.681, 25.399], [-5.134, -8.665, 22.173], [-0.288, -13.344, 23.88], [-0.29, -11.468, 25.396], [-0.292, -11.487, 22.171], [-1.908, -10.541, 23.863], [-1.904, -8.683, 25.4], [-1.902, -8.668, 22.167], [-3.518, -7.742, 23.876], [-3.523, -5.892, 25.428], [-3.524, -5.862, 22.193], [-5.137, -4.944, 23.909], [-5.135, -3.082, 25.45], [-5.13, -3.065, 22.232], [-0.289, -7.742, 23.876], [-0.291, -5.889, 25.427], [-0.295, -5.853, 22.207], [-1.911, -4.94, 23.907], [-1.906, -3.084, 25.452], [-1.905, -3.069, 22.215], [-3.516, -2.139, 23.924], [-3.522, -0.268, 25.448], [-3.523, -0.282, 22.211], [-0.291, -2.146, 23.926], [-0.293, -0.269, 25.447], [-0.297, -0.287, 22.231], [0.45, 0.009, 18.655], [0.416, -3.361, 18.659], [0.442, -6.73, 18.661], [0.437, -10.077, 18.662], [0.422, -13.432, 18.66], [-2.872, -15.114, 18.079], [-2.869, -1.682, 18.082], [-2.868, -5.037, 18.081], [-2.874, -8.4, 18.08], [-2.869, -11.76, 18.076], [-5.38, -15.109, 16.663], [-5.381, -1.682, 16.668], [-5.382, -5.042, 16.67], [-5.379, -8.403, 16.662], [-5.382, -11.757, 16.667], [-1.231, 0.004, 16.512], [-1.234, -3.359, 16.504], [-1.231, -6.723, 16.512], [-1.231, -10.076, 16.51], [-1.233, -13.438, 16.504], [-3.739, 0.002, 15.112], [-3.743, -3.361, 15.11], [-3.738, -6.719, 15.111], [-3.738, -10.08, 15.108], [-3.74, -13.435, 15.105], [-0.588, -15.119, 14.507], [-0.587, -1.676, 14.51], [-0.585, -5.042, 14.511], [-0.589, -8.398, 14.508], [-0.586, -11.756, 14.508], [-4.472, -15.119, 11.404], [-4.472, -1.68, 11.404], [-4.472, -5.04, 11.404], [-4.472, -8.4, 11.404], [-4.472, -11.759, 11.404], [-1.202, 0.0, 10.796], [-1.202, -3.36, 10.796], [-1.202, -6.72, 10.796], [-1.202, -10.08, 10.796], [-1.202, -13.439, 10.796], [-5.108, 0.0, 9.405], [-5.108, -3.36, 9.405], [-5.108, -6.72, 9.405], [-5.108, -10.08, 9.405], [-5.108, -13.439, 9.405], [-2.81, -15.119, 9.232], [-2.81, -1.68, 9.232], [-2.81, -5.04, 9.232], [-2.81, -8.4, 9.232], [-2.81, -11.759, 9.232], [-0.25, -15.119, 7.834], [-0.25, -1.68, 7.834], [-0.25, -5.04, 7.834], [-0.25, -8.4, 7.834], [-0.25, -11.759, 7.834], [-3.441, 0.0, 7.238], [-3.441, -3.36, 7.238], [-3.441, -6.72, 7.238], [-3.441, -10.08, 7.238], [-3.441, -13.439, 7.238]]}}, {"contact_thickness": "2 layers", "contact_strains": [0.0301, 0.0003], "area_A2": 181.04, "weight": 0.24, "values": {"electron_barrier_eV": 1.375, "hole_barrier_eV": 0.555, "work_function_of_slab_underside_eV": 4.677, "vacuum_level_change_on_adding_sheet_eV": 0.708, "rigid_work_of_separation_J_per_m2": 0.265, "spacing_between_outer_planes_A": 3.547}, "largest_force_eV_per_A": 0.027, "structure_from_learned_potential": {"cell_A": [[-6.466, 0.0, 0.0], [0.0, -27.999, 0.0], [0.0, 0.0, 32.196]], "symbols": ["W", "S", "Se", "W", "S", "Se", "W", "S", "Se", "W", "S", "Se", "W", "S", "Se", "W", "S", "Se", "W", "S", "Se", "W", "S", "Se", "W", "S", "Se", "W", "S", "Se", "W", "S", "Se", "W", "S", "Se", "W", "S", "Se", "W", "S", "Se", "W", "S", "Se", "W", "S", "Se", "W", "S", "Se", "W", "S", "Se", "W", "S", "Se", "W", "S", "Se", "Te", "Te", "Te", "Te", "Te", "Te", "Te", "Te", "Te", "Te", "Te", "Te", "Te", "Te", "Te", "Te", "W", "W", "W", "W", "W", "W", "W", "W", "W", "W", "W", "W", "W", "W", "W", "W", "Te", "Te", "Te", "Te", "Te", "Te", "Te", "Te", "Te", "Te", "Te", "Te", "Te", "Te", "Te", "Te", "Te", "Te", "Te", "Te", "Te", "Te", "Te", "Te", "Te", "Te", "Te", "Te", "Te", "Te", "Te", "Te", "W", "W", "W", "W", "W", "W", "W", "W", "W", "W", "W", "W", "W", "W", "W", "W", "Te", "Te", "Te", "Te", "Te", "Te", "Te", "Te", "Te", "Te", "Te", "Te", "Te", "Te", "Te", "Te"], "positions_A": [[-5.274, -25.675, 23.65], [-5.274, -23.814, 25.189], [-5.268, -23.797, 21.968], [-2.042, -25.674, 23.649], [-2.042, -23.815, 25.19], [-2.038, -23.803, 21.961], [-3.656, -22.872, 23.663], [-3.658, -21.008, 25.196], [-3.658, -21.008, 21.964], [-5.274, -20.078, 23.666], [-5.274, -18.203, 25.187], [-5.27, -18.22, 21.965], [-0.427, -22.876, 23.665], [-0.428, -21.008, 25.195], [-0.43, -21.009, 21.976], [-2.046, -20.073, 23.664], [-2.043, -18.202, 25.187], [-2.038, -18.212, 21.958], [-3.657, -17.274, 23.652], [-3.659, -15.403, 25.174], [-3.662, -15.411, 21.947], [-5.276, -14.475, 23.642], [-5.275, -12.608, 25.172], [-5.27, -12.606, 21.947], [-0.427, -17.276, 23.653], [-0.427, -15.404, 25.175], [-0.426, -15.417, 21.95], [-2.043, -14.475, 23.64], [-2.042, -12.61, 25.171], [-2.037, -12.607, 21.943], [-3.657, -11.674, 23.642], [-3.657, -9.813, 25.18], [-3.657, -9.807, 21.95], [-5.272, -8.878, 23.654], [-5.271, -7.008, 25.183], [-5.263, -7.01, 21.965], [-0.425, -11.675, 23.642], [-0.426, -9.812, 25.179], [-0.427, -9.8, 21.956], [-2.043, -8.874, 23.651], [-2.04, -7.009, 25.184], [-2.037, -7.009, 21.954], [-3.652, -6.072, 23.652], [-3.656, -4.204, 25.176], [-3.657, -4.212, 21.944], [-5.273, -3.278, 23.642], [-5.272, -1.409, 25.17], [-5.27, -1.414, 21.944], [-0.425, -6.077, 23.653], [-0.425, -4.205, 25.175], [-0.424, -4.22, 21.952], [-2.042, -3.276, 23.64], [-2.041, -1.409, 25.168], [-2.033, -1.408, 21.941], [-3.656, -0.476, 23.638], [-3.658, 1.385, 25.175], [-3.659, 1.396, 21.948], [-0.423, -0.476, 23.639], [-0.425, 1.386, 25.176], [-0.425, 1.399, 21.951], [0.334, 0.034, 18.438], [0.399, -3.476, 18.362], [0.304, -6.986, 18.452], [0.408, -10.502, 18.362], [0.348, -14.007, 18.441], [0.336, -17.464, 18.437], [0.406, -20.982, 18.362], [0.327, -24.506, 18.432], [-2.902, -26.233, 17.784], [-2.917, -1.715, 17.864], [-2.888, -5.254, 17.777], [-2.909, -8.722, 17.877], [-2.88, -12.262, 17.771], [-2.906, -15.741, 17.881], [-2.88, -19.216, 17.775], [-2.909, -22.752, 17.866], [-5.475, -26.237, 16.463], [-5.458, -1.644, 16.447], [-5.469, -5.326, 16.46], [-5.453, -8.652, 16.457], [-5.458, -12.333, 16.451], [-5.444, -15.738, 16.463], [-5.462, -19.147, 16.454], [-5.455, -22.82, 16.448], [-1.317, -0.062, 16.279], [-1.308, -3.39, 16.28], [-1.318, -7.081, 16.277], [-1.302, -10.392, 16.283], [-1.302, -14.095, 16.283], [-1.304, -17.39, 16.277], [-1.303, -21.084, 16.279], [-1.316, -24.411, 16.276], [-3.863, 0.021, 14.897], [-3.884, -3.47, 14.97], [-3.861, -6.996, 14.883], [-3.876, -10.471, 14.972], [-3.848, -14.02, 14.904], [-3.85, -17.46, 14.905], [-3.879, -21.002, 14.964], [-3.862, -24.491, 14.9], [-0.7, -26.237, 14.364], [-0.64, -1.733, 14.274], [-0.705, -5.232, 14.376], [-0.622, -8.743, 14.274], [-0.706, -12.239, 14.379], [-0.61, -15.74, 14.271], [-0.702, -19.241, 14.374], [-0.635, -22.741, 14.273], [-4.472, -26.249, 11.116], [-4.472, -1.75, 11.116], [-4.472, -5.25, 11.116], [-4.472, -8.75, 11.116], [-4.472, -12.249, 11.116], [-4.472, -15.749, 11.116], [-4.472, -19.249, 11.116], [-4.472, -22.749, 11.116], [-1.202, 0.0, 10.502], [-1.202, -3.5, 10.502], [-1.202, -7.0, 10.502], [-1.202, -10.5, 10.502], [-1.202, -13.999, 10.502], [-1.202, -17.499, 10.502], [-1.202, -20.999, 10.502], [-1.202, -24.499, 10.502], [-5.108, 0.0, 9.15], [-5.108, -3.5, 9.15], [-5.108, -7.0, 9.15], [-5.108, -10.5, 9.15], [-5.108, -13.999, 9.15], [-5.108, -17.499, 9.15], [-5.108, -20.999, 9.15], [-5.108, -24.499, 9.15], [-2.81, -26.249, 8.964], [-2.81, -1.75, 8.964], [-2.81, -5.25, 8.964], [-2.81, -8.75, 8.964], [-2.81, -12.249, 8.964], [-2.81, -15.749, 8.964], [-2.81, -19.249, 8.964], [-2.81, -22.749, 8.964], [-0.25, -26.249, 7.599], [-0.25, -1.75, 7.599], [-0.25, -5.25, 7.599], [-0.25, -8.75, 7.599], [-0.25, -12.249, 7.599], [-0.25, -15.749, 7.599], [-0.25, -19.249, 7.599], [-0.25, -22.749, 7.599], [-3.441, 0.0, 7.0], [-3.441, -3.5, 7.0], [-3.441, -7.0, 7.0], [-3.441, -10.5, 7.0], [-3.441, -13.999, 7.0], [-3.441, -17.499, 7.0], [-3.441, -20.999, 7.0], [-3.441, -24.499, 7.0]]}, "structure_after_dft": {"cell_A": [[-6.466, 0.0, 0.0], [0.0, -27.999, 0.0], [0.0, 0.0, 32.196]], "symbols": ["W", "S", "Se", "W", "S", "Se", "W", "S", "Se", "W", "S", "Se", "W", "S", "Se", "W", "S", "Se", "W", "S", "Se", "W", "S", "Se", "W", "S", "Se", "W", "S", "Se", "W", "S", "Se", "W", "S", "Se", "W", "S", "Se", "W", "S", "Se", "W", "S", "Se", "W", "S", "Se", "W", "S", "Se", "W", "S", "Se", "W", "S", "Se", "W", "S", "Se", "Te", "Te", "Te", "Te", "Te", "Te", "Te", "Te", "Te", "Te", "Te", "Te", "Te", "Te", "Te", "Te", "W", "W", "W", "W", "W", "W", "W", "W", "W", "W", "W", "W", "W", "W", "W", "W", "Te", "Te", "Te", "Te", "Te", "Te", "Te", "Te", "Te", "Te", "Te", "Te", "Te", "Te", "Te", "Te", "Te", "Te", "Te", "Te", "Te", "Te", "Te", "Te", "Te", "Te", "Te", "Te", "Te", "Te", "Te", "Te", "W", "W", "W", "W", "W", "W", "W", "W", "W", "W", "W", "W", "W", "W", "W", "W", "Te", "Te", "Te", "Te", "Te", "Te", "Te", "Te", "Te", "Te", "Te", "Te", "Te", "Te", "Te", "Te"], "positions_A": [[-5.271, -25.674, 23.59], [-5.269, -23.815, 25.134], [-5.264, -23.791, 21.914], [-2.042, -25.674, 23.589], [-2.038, -23.819, 25.136], [-2.038, -23.8, 21.899], [-3.649, -22.872, 23.611], [-3.656, -21.008, 25.145], [-3.656, -21.008, 21.907], [-5.271, -20.078, 23.614], [-5.269, -18.2, 25.129], [-5.265, -18.224, 21.908], [-0.424, -22.877, 23.613], [-0.427, -21.008, 25.144], [-0.432, -21.008, 21.929], [-2.045, -20.07, 23.613], [-2.038, -18.196, 25.13], [-2.037, -18.214, 21.894], [-3.652, -17.272, 23.592], [-3.657, -15.4, 25.112], [-3.659, -15.412, 21.878], [-5.273, -14.474, 23.578], [-5.271, -12.612, 25.114], [-5.268, -12.598, 21.886], [-0.421, -17.277, 23.592], [-0.423, -15.403, 25.111], [-0.425, -15.418, 21.884], [-2.041, -14.474, 23.578], [-2.037, -12.615, 25.115], [-2.036, -12.603, 21.881], [-3.651, -11.675, 23.589], [-3.656, -9.82, 25.135], [-3.657, -9.801, 21.899], [-5.27, -8.877, 23.612], [-5.267, -7.008, 25.143], [-5.262, -7.009, 21.926], [-0.423, -11.674, 23.59], [-0.425, -9.816, 25.134], [-0.429, -9.792, 21.915], [-2.045, -8.872, 23.61], [-2.038, -7.008, 25.144], [-2.038, -7.008, 21.907], [-3.649, -6.071, 23.612], [-3.656, -4.197, 25.129], [-3.657, -4.216, 21.893], [-5.272, -3.277, 23.592], [-5.271, -1.404, 25.11], [-5.268, -1.418, 21.882], [-0.423, -6.079, 23.613], [-0.425, -4.201, 25.128], [-0.429, -4.225, 21.908], [-2.042, -3.272, 23.591], [-2.037, -1.402, 25.111], [-2.035, -1.412, 21.877], [-3.653, -0.475, 23.578], [-3.657, 1.384, 25.115], [-3.659, 1.396, 21.881], [-0.421, -0.475, 23.577], [-0.423, 1.386, 25.114], [-0.426, 1.402, 21.888], [0.335, 0.001, 18.354], [0.348, -3.483, 18.353], [0.312, -6.992, 18.349], [0.346, -10.507, 18.349], [0.337, -13.994, 18.355], [0.321, -17.486, 18.351], [0.353, -20.994, 18.343], [0.321, -24.501, 18.351], [-2.956, -26.243, 17.761], [-2.96, -1.743, 17.76], [-2.956, -5.248, 17.764], [-2.955, -8.742, 17.762], [-2.96, -12.248, 17.763], [-2.955, -15.746, 17.759], [-2.956, -19.239, 17.764], [-2.957, -22.747, 17.762], [-5.504, -26.248, 16.396], [-5.499, -1.742, 16.391], [-5.503, -5.239, 16.399], [-5.504, -8.746, 16.399], [-5.498, -12.254, 16.39], [-5.503, -15.74, 16.396], [-5.5, -19.235, 16.394], [-5.501, -22.753, 16.394], [-1.336, 0.007, 16.21], [-1.336, -3.494, 16.214], [-1.34, -6.994, 16.203], [-1.336, -10.499, 16.212], [-1.335, -13.994, 16.21], [-1.336, -17.493, 16.203], [-1.335, -20.992, 16.212], [-1.338, -24.499, 16.205], [-3.88, 0.006, 14.865], [-3.878, -3.496, 14.867], [-3.887, -6.995, 14.868], [-3.881, -10.495, 14.869], [-3.878, -13.996, 14.862], [-3.882, -17.492, 14.864], [-3.881, -20.994, 14.871], [-3.883, -24.497, 14.864], [-0.71, -26.246, 14.246], [-0.716, -1.746, 14.249], [-0.711, -5.242, 14.249], [-0.711, -8.748, 14.25], [-0.712, -12.244, 14.247], [-0.71, -15.742, 14.246], [-0.71, -19.246, 14.247], [-0.713, -22.743, 14.25], [-4.472, -26.249, 11.25], [-4.472, -1.75, 11.25], [-4.472, -5.25, 11.25], [-4.472, -8.75, 11.25], [-4.472, -12.249, 11.25], [-4.472, -15.749, 11.25], [-4.472, -19.249, 11.25], [-4.472, -22.749, 11.25], [-1.202, 0.0, 10.627], [-1.202, -3.5, 10.627], [-1.202, -7.0, 10.627], [-1.202, -10.5, 10.627], [-1.202, -13.999, 10.627], [-1.202, -17.499, 10.627], [-1.202, -20.999, 10.627], [-1.202, -24.499, 10.627], [-5.108, 0.0, 9.291], [-5.108, -3.5, 9.291], [-5.108, -7.0, 9.291], [-5.108, -10.5, 9.291], [-5.108, -13.999, 9.291], [-5.108, -17.499, 9.291], [-5.108, -20.999, 9.291], [-5.108, -24.499, 9.291], [-2.81, -26.249, 9.095], [-2.81, -1.75, 9.095], [-2.81, -5.25, 9.095], [-2.81, -8.75, 9.095], [-2.81, -12.249, 9.095], [-2.81, -15.749, 9.095], [-2.81, -19.249, 9.095], [-2.81, -22.749, 9.095], [-0.25, -26.249, 7.743], [-0.25, -1.75, 7.743], [-0.25, -5.25, 7.743], [-0.25, -8.75, 7.743], [-0.25, -12.249, 7.743], [-0.25, -15.749, 7.743], [-0.25, -19.249, 7.743], [-0.25, -22.749, 7.743], [-3.441, 0.0, 7.139], [-3.441, -3.5, 7.139], [-3.441, -7.0, 7.139], [-3.441, -10.5, 7.139], [-3.441, -13.999, 7.139], [-3.441, -17.499, 7.139], [-3.441, -20.999, 7.139], [-3.441, -24.499, 7.139]]}}], "notes_on_the_results": {"notes": ["the sheet is polar, so its ionisation energy and affinity are those of the side that faces the contact; on the free sheet's far side the vacuum level differs from that side's by +0.71 eV, in r²SCAN"]}, "run_times": ["starting structure from the learned potential PET-MAD, 2 runs (96 to 156 atoms): 39 to 80 s each on 16 vCPUs (AMD EPYC).", "r²SCAN+rVV10 relaxation in our DFT code, 2 runs (96 to 156 atoms): 817 to 3,766 s each on 60 vCPUs (AMD EPYC).", "r²SCAN+rVV10 single point in our DFT code, 2 runs (96 to 156 atoms): 116 to 318 s each on 60 vCPUs (AMD EPYC).", "r²SCAN+rVV10 single points on the whole and its two parts in our DFT code, 2 runs (96 to 156 atoms): 184 to 697 s each on 60 vCPUs (AMD EPYC)."]}